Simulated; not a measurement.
{"formula": "Rb2N2Cl", "space_group": "C2/m", "property": "relaxed structure and formation energy", "method": {"name": "r²SCAN+rVV10", "program": "dft"}, "notes": ["A learned potential took the relaxation's first steps, and DFT finished it. No distortion of lower symmetry was looked for, except any that an order of spins or orbitals brings, so the crystal may be unstable against one.", "The hull is built from a list of measured and predicted phases of these elements, in the same method. Most of those were relaxed by a learned potential and then loosely by DFT, which in a few left the potential's cell as it was.", "The formation energy is relative to bcc Rb, N₂ molecules and Cl₂ molecules.", "Our list of phases has no other structure of this formula, so none was compared.", "Its gap is called direct or indirect in the zone of the magnetic cell, which is twice as large as the crystal's primitive cell and folds its bands.", "r²SCAN+rVV10 can choose the wrong magnetic order, or give one to a crystal that really has none."], "caution": "Some of these results are doubtful; see the notes after them.", "values": {"formation_energy_eV_per_atom": -1.047, "energy_above_hull_meV_per_atom": 13, "cohesive_energy_eV_per_atom": 3.56, "band_gap_eV": 0.33, "gap_is_direct": false, "least_direct_gap_eV": 0.54, "density_g_per_cm3": 2.89, "volume_Å3_per_atom": 26.9, "magnetic_order": "antiferromagnetic", "kind_of_order_is_decided_in_this_method": true, "net_moment_μB_per_formula_unit": 0.0, "dimensions_of_bonding": 3, "is_polar": false, "nearest_neighbours_Å": {"N–N": 1.17, "Rb–N": 2.91, "Rb–Cl": 3.25}, "neighbours": {"Rb": "5 N (1 at 2.91, 2 at 3.10 and 2 at 3.15 Å) and 3 Cl (2 at 3.25 and 1 at 3.27 Å)", "N": "1 N at 1.17 Å and 5 Rb (1 at 2.91, 2 at 3.10 and 2 at 3.15 Å)", "Cl": "6 Rb (4 at 3.25 and 2 at 3.27 Å)"}, "lowest_mixture_of_other_formulas": [{"formula": "RbN2", "space_group": "Cmcm", "share_of_atoms": 0.6, "formation_energy_eV_per_atom": -0.246, "structure_is_from": "Alexandria"}, {"formula": "RbCl", "space_group": "Pm-3m", "share_of_atoms": 0.4, "formation_energy_eV_per_atom": -2.282, "structure_is_from": "the Materials Project"}], "energy_above_that_mixture_meV_per_atom": 13}, "structure": {"cell": {"a": 7.846, "b": 4.578, "c": 8.231, "beta": 114.55}, "sites": [["Rb", "4i", 0.2255, 0, 0.7431], ["N", "4i", 0.4542, 0, 0.5407], ["Cl", "2a", 0, 0, 0]], "relaxed_in": "r²SCAN+rVV10", "before_relaxation": {"source": "a calculated one from the Alexandria database", "space_group": "C2/m", "cell": {"a": 8.059, "b": 4.606, "c": 8.484, "beta": 112.54}, "sites": [["Rb", "4i", 0.2343, 0, 0.7491], ["N", "4i", 0.4564, 0, 0.5425], ["Cl", "2a", 0, 0, 0]]}}, "notes_on_the_results": {"notes": ["The RbCl in the mixture lies 5 meV per atom below its usual form, which is in space group Fm-3m (COD 9009736).", "The relaxed crystal is itself among the listed phases, one from Alexandria.", "In its magnetic order, a distortion strains the crystal by up to 0.5%, which is averaged out in the structure that is given.", "In r²SCAN+rVV10, a gap as narrow as this crystal's is often half the real one, or less."], "on_the_method": {"known_error": "On compounds with a large volume per atom in our tests, it missed measured formation enthalpies by 0.06 eV per atom and volumes by 1.7% on average. Its competing phases and elements may have used any of our builds. Put on one zero, their energies agreed within 0.13 meV per atom in nine of ten, but about one magnetic run in fifty ended in another state."}}, "run_times": {"relaxation_and_ground_state": ["The learned potential PET-MAD, first guess at the structure, which DFT may not use (5 atoms): 19 s on 4 vCPUs (AMD EPYC).", "r²SCAN+rVV10 single point, 2 runs (5 atoms): 8 s (64 k-points, spin-polarised) and 9 s (375 k-points, light settings) on 4 vCPUs (Intel Xeon).", "r²SCAN+rVV10 single point, 14 runs: from 6 s (5 atoms, 375 k-points, spin-polarised, light settings) to 25 s (10 atoms, 360 k-points, spin-polarised) on 16 vCPUs (Intel Xeon), summing to 2.9 min.", "r²SCAN+rVV10 relaxation, 3 runs: from 13 s (5 atoms, 256 k-points, spin-polarised, 6 steps) to 14 s (5 atoms, 288 k-points, 7 steps) on 16 vCPUs (Intel Xeon), summing to 40 s.", "r²SCAN+rVV10 single point with band energies, 3 runs (10 atoms, 360 k-points, spin-polarised): from 22 s (bands at 53 k-points) to 50 s (bands at 261 k-points) on 16 vCPUs (Intel Xeon), summing to 95 s.", "Together these used 84 vCPU-minutes."]}}